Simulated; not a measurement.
{"formula": "ScCu4Zn2Al", "space_group": "R-3m", "property": "relaxed structure and formation energy", "method": {"name": "r²SCAN", "program": "dft", "known_error": "On alloys and other crystals with few anions or none in our tests, it missed measured formation enthalpies by 0.05 eV per atom and volumes by 1.5% on average. Its competing phases and elements may have used any of our builds. Put on one zero, their energies agreed within 0.13 meV per atom in nine of ten, but about one magnetic run in fifty ended in another state."}, "notes": ["A learned potential took the relaxation's first steps, and DFT finished it. No distortion of lower symmetry was looked for, except any that an order of spins or orbitals brings, so the crystal may be unstable against one.", "The hull is built from a list of measured and predicted phases of these elements, in the same method. Most of those were relaxed by a learned potential and then loosely by DFT, which in a few left the potential's cell as it was.", "In our tests the cohesive energies of 22 transition metals missed by 0.4 eV per atom on average, and a compound carries its elements' errors in proportion.", "The states at the Fermi level are averaged over about 0.1 eV.", "A label such as Cu1 counts that element's sites, in the structure's order.", "The formation energy is relative to hcp Sc (ferromagnetic in r²SCAN, unlike the real metal; the moments lower that metal by about 40 meV per Sc atom), fcc Cu, hcp Zn and fcc Al.", "Our list of phases has no other structure of this formula, so none was compared."], "structure": {"cell": {"a": 4.217, "c": 21.248}, "sites": [["Sc", "3a", 0, 0, 0], ["Cu", "6c", 0, 0, 0.1289], ["Cu", "6c", 0, 0, 0.3848], ["Zn", "6c", 0, 0, 0.2514], ["Al", "3b", 0, 0, 0.5]], "relaxed_in": "r²SCAN", "before_relaxation": {"source": "a calculated one from the Alexandria database", "space_group": "R-3m", "cell": {"a": 4.254, "c": 21.743}, "sites": [["Sc", "3a", 0, 0, 0], ["Cu", "6c", 0, 0, 0.1281], ["Cu", "6c", 0, 0, 0.3865], ["Zn", "6c", 0, 0, 0.2517], ["Al", "3b", 0, 0, 0.5]]}}, "values": {"formation_energy_eV_per_atom": -0.183, "energy_above_hull_meV_per_atom": 99, "cohesive_energy_eV_per_atom": 3.45, "band_gap_eV": 0.0, "states_at_fermi_level_per_eV_per_atom": 0.38, "unenhanced_sommerfeld_coefficient_mJ_per_K2_per_mol_of_atoms": 0.9, "density_g_per_cm3": 6.96, "volume_Å3_per_atom": 13.63, "magnetic_order": "none", "dimensions_of_bonding": 3, "is_polar": false, "nearest_neighbours_Å": {"Cu–Al": 2.45, "Cu–Zn": 2.52, "Sc–Cu": 2.67}, "neighbours": {"Sc": "8 Cu (6 at 2.67 and 2 at 2.74 Å) and 6 Zn at 2.99 Å", "Cu1": "3 Al at 2.56 Å, 4 Zn (1 at 2.60 and 3 at 2.63 Å), 1 Sc at 2.74 Å and 6 Cu (3 at 2.92 and 3 at 2.94 Å)", "Cu2": "1 Al at 2.45 Å, 4 Zn (3 at 2.52 and 1 at 2.83 Å), 3 Sc at 2.67 Å and 3 Cu at 2.94 Å", "Zn": "8 Cu at 2.52 to 2.83 Å and 3 Sc at 2.99 Å", "Al": "8 Cu (2 at 2.45 and 6 at 2.56 Å) [cube]"}, "shortest_distances_of_other_pairs_Å": {"Zn–Al": 3.03}, "lowest_mixture_of_other_formulas": [{"formula": "Sc6Cu16Al7", "space_group": "Fm-3m", "share_of_atoms": 0.5, "formation_energy_eV_per_atom": -0.403, "structure_is_by_analogy": true}, {"formula": "Cu5Zn8", "space_group": "I-43m", "share_of_atoms": 0.354, "formation_energy_eV_per_atom": -0.126, "structure_is_from": "the Materials Project"}, {"formula": "Sc2Cu7Zn3", "space_group": "Cm", "share_of_atoms": 0.129, "formation_energy_eV_per_atom": -0.251, "structure_is_from": "our own calculations"}, {"formula": "Cu3Al", "space_group": "Pmmn", "share_of_atoms": 0.017, "formation_energy_eV_per_atom": -0.199, "structure_is_from": "the Materials Project"}], "energy_above_that_mixture_meV_per_atom": 99}, "notes_on_the_results": {"notes": ["No lower state came from starting with parallel or opposed spins."]}, "run_times": {"relaxation_and_ground_state": ["The learned potential PET-MAD, first guess at the structure, which DFT may not use (8 atoms): 16 s on 4 vCPUs (AMD EPYC).", "r²SCAN single point, 8 runs: from 7 s (8 atoms, 338 k-points, light settings) to 26 s (16 atoms, 169 k-points, spin-polarised, light settings) on 4 vCPUs, summing to 1.9 min.", "r²SCAN single point, 2 runs (16 atoms, 196 k-points, spin-polarised, light settings): 15 s each on 16 vCPUs (AMD EPYC).", "r²SCAN relaxation (8 atoms, 392 k-points, 5 steps): 32 s on 4 vCPUs (Intel Xeon).", "r²SCAN single point with band energies (8 atoms, 500 k-points, bands at 213 k-points): 12 s on 16 vCPUs (AMD EPYC).", "Together these used 22 vCPU-minutes."]}}